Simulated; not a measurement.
{"formula": "BeSe", "space_group": "P4_2/mnm", "property": "Seebeck coefficient against doping and temperature", "of": {"carriers": "electrons"}, "method": {"name": "Boltzmann equation at a constant relaxation time, on r²SCAN's bands with spin–orbit coupling", "program": "The DFT code and BoltzTraP2 26.3.1", "known_error": "In our only tests with gaps over 1 eV in r²SCAN, on three oxides and TiCoSb, whose gaps reach 2.2 eV, it fell short of all 14 measured coefficients, typically by a third."}, "notes": ["BoltzTraP2 interpolated the bands from 158 k-points that symmetry leaves distinct, and misses further points near the edges by about 2 meV.", "Each mass is that of one parabolic band with as many electrons and the same conductivity or Seebeck coefficient.", "The values without an axis are for grains of all orientations side by side.", "While one sign of carrier conducts, the coefficient depends on how the relaxation time changes with energy, and not on its length. The second set of values has scattering in proportion to the density of states, which in doped crystals missed measurements by more, nearly always falling short, and sometimes had the wrong sign.", "Doping only moves the Fermi level in the static crystal's bands, which is crude at 10²¹ per cm³. Phonon drag and polarons are left out, and whether the crystal can be so doped or so heated isn't calculated.", "The remaining notes are on the crystal's structure and ground state.", "The gap in r²SCAN is typically 20 to 30% too narrow, by our tests."], "structure": {"cell": {"a": 6.267, "c": 3.666}, "sites": [["Be", "4f", 0.1691, 0.1691, 0], ["Se", "4g", 0.191, 0.809, 0]], "relaxed_in": "r²SCAN", "starting_structure": "a calculated one from the Alexandria database"}, "values": {"net_doping_per_cm3": [1e+18, 1e+19, 1e+20, 1e+21], "seebeck_coefficient_microvolt_per_K": {"300 K": [-451, -257, -94, -30], "600 K": [-541, -344, -161, -62], "900 K": [-598, -400, -212, -93]}, "seebeck_coefficient_with_scattering_by_density_of_states_microvolt_per_K": {"300 K": [-402, -212, -66, 6], "600 K": [-492, -296, -120, 0], "900 K": [-542, -345, -158, -12]}, "seebeck_coefficient_by_axis_microvolt_per_K": {"a": {"300 K": [-450, -256, -94, -27], "600 K": [-540, -344, -160, -55], "900 K": [-595, -398, -209, -84]}, "c": {"300 K": [-451, -258, -95, -37], "600 K": [-542, -345, -162, -75], "900 K": [-602, -405, -218, -111]}}, "conductivity_over_relaxation_time_1e18_per_ohm_m_s": {"300 K": [0.062, 0.62, 6.0, 53], "600 K": [0.06, 0.6, 5.9, 52], "900 K": [0.059, 0.58, 5.8, 51]}, "conductivity_over_relaxation_time_by_axis_1e18_per_ohm_m_s": {"a": {"300 K": [0.065, 0.64, 6.3, 52], "600 K": [0.063, 0.63, 6.2, 51], "900 K": [0.061, 0.61, 6.0, 49]}, "c": {"300 K": [0.056, 0.56, 5.5, 53], "600 K": [0.055, 0.55, 5.4, 53], "900 K": [0.054, 0.54, 5.3, 53]}}, "fermi_level_above_the_conduction_band_bottom_eV": {"300 K": [-0.07, 0.0, 0.1, 0.46], "600 K": [-0.19, -0.07, 0.08, 0.44], "900 K": [-0.34, -0.16, 0.04, 0.41]}, "conductivity_mass_in_electron_masses": {"300 K": [0.46, 0.46, 0.47, 0.54], "600 K": [0.47, 0.47, 0.48, 0.54], "900 K": [0.48, 0.48, 0.49, 0.56]}, "seebeck_mass_in_electron_masses": {"300 K": [0.72, 0.72, 0.72, 1.0], "600 K": [0.72, 0.72, 0.73, 1.1], "900 K": [0.75, 0.75, 0.76, 1.1]}, "highest_power_factor_over_relaxation_time_1e10_W_per_m_K2_s": {"300 K": 5.6, "600 K": 20, "900 K": 44}, "doping_at_that_power_factor_per_cm3": {"300 K": 5e+19, "600 K": 1e+21, "900 K": 1e+21}, "seebeck_coefficient_at_that_power_factor_microvolt_per_K": {"300 K": -131, "600 K": -62, "900 K": -93}, "with_a_coefficient_of_at_least_100_microvolt_per_K": {"highest_power_factor_over_relaxation_time_1e10_W_per_m_K2_s": {"600 K": 16, "900 K": 39}, "doping_at_that_power_factor_per_cm3": {"600 K": 2e+20, "900 K": 7e+20}, "seebeck_coefficient_at_that_power_factor_microvolt_per_K": {"600 K": -132, "900 K": -100}}, "gap_of_these_bands_eV": 3.22}, "ground_state": {"method": "r²SCAN", "program": "dft", "energy_above_hull_meV_per_atom": 62, "magnetic_order": "none"}, "notes_on_the_results": {"notes": ["The bands have a gap of 3.22 eV, against a gap of 3.33 eV without spin–orbit coupling.", "Within 0.3 eV of their bottom, the conduction bands have minima at a point near k = (0, 0, 0.3) (2 valleys). Here k is in the reciprocal axes of the conventional cell. Valleys with a barrier of under 15 meV between them count as one.", "The highest power factor is sought among the dopings of 10¹⁷ to 10²¹ per cm³ that give the coefficient the carriers' own sign, and leave the Fermi level within 0.5 eV of the gap. At 600 and 900 K it is still rising at one of those limits. At 600 and 900 K its coefficient is under 100 μV/K in size, so the carriers' own conduction of heat would leave a poor thermoelectric.", "The remaining notes are on the crystal's structure and ground state.", "The crystal lies 62 meV per atom above another structure of this formula, one from the Materials Project in space group F-43m."]}, "run_times": {"this_property": ["r²SCAN+SOC single point with band energies, 3 runs (8 atoms, 72 k-points): from 6 s (bands at 42 k-points) to 8 s (bands at 36 k-points) on 16 vCPUs, summing to 21 s.", "BoltzTraP2, band interpolation and Boltzmann transport (8 atoms, 8 bands, 158 irreducible k-points): 4 s on 4 vCPUs (AMD EPYC).", "BoltzTraP2, band interpolation and search for valleys (8 atoms, 8 bands, 158 irreducible k-points): 2 s on 4 vCPUs (AMD EPYC).", "Together these used 6.0 vCPU-minutes."]}}